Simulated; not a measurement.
{"formula": "BaSi4O9", "space_group": "P-6c2", "property": "surface energy and band edges", "of": {"face": "(0 0 0 1)", "terminations": ["half a plane of O, with BaSi at 1.00 Å beneath it as cut", "half a plane of O, with Si3O3 at 1.34 Å beneath it as cut"]}, "method": {"name": "r²SCAN on a slab", "program": "dft"}, "notes": ["The cut leaves half of one plane on each side, and a face that ends in a whole plane can have very different values.", "The cut breaks 12.3 Ba–O (2.77 to 3.28 Å) and 8.2 Si–O (1.60 to 1.78 Å) bonds per nm², for the two new faces together.", "The slab's two sides differ, so its energy and stress are their means, and any pair of numbers is in the order of the terminations.", "The slab is bare and stoichiometric. A learned potential (PET-OMat) chose its cut.", "The remaining notes are on the crystal's structure and ground state.", "The gap in r²SCAN is typically 20 to 30% too narrow, by our tests."], "caution": "Some of these results are doubtful; see the notes after them.", "values": {"mean_surface_energy_J_per_m2": null, "ionisation_energy_eV": null, "electron_affinity_eV": null}, "structure": {"cell": {"a": 6.511, "c": 9.376}, "sites": [["Ba", "2a", 0, 0, 0], ["Si", "2c", "1/3", "2/3", 0], ["Si", "6k", 0.4544, 0.0328, 0.25], ["O", "6k", 0.4024, 0.2567, 0.25], ["O", "12l", 0.1103, 0.4395, 0.107]], "relaxed_in": "r²SCAN", "starting_structure": "a calculated one from the Materials Project", "slab": {"atoms": 168, "thickness_A": 28.1, "surface_cell": {"a": 6.51, "b": 11.28, "gamma": 90.0}}}, "ground_state": {"method": "r²SCAN", "program": "dft", "energy_above_hull_meV_per_atom": 9, "magnetic_order": "none"}, "notes_on_the_results": {"notes": ["As cut, the slab has an electric field inside, from a polar cut or from charge that passes between its sides, and it wasn't relaxed. Another termination of this face needn't have one. Such a field tilts a slab's levels, and makes its energy depend on its thickness. So its figures are unreliable, and none is given as a value."], "on_the_method": {"known_error": "None applies, since it gives no value."}}, "run_times": {"this_property": ["The learned potential PET-OMat, first guess at the structure, which DFT may not use (28 atoms): 9 s on 4 vCPUs (Intel Xeon).", "The learned potential PET-OMat, screening and relaxations of candidate slabs, 6 runs: from 2.4 min (at most 128 atoms, 1 face) to 15 min (at most 128 atoms, 9 faces) on 16 vCPUs, summing to 36 min.", "r²SCAN relaxation in a fixed cell, 2 runs (4 k-points, cell with vacuum): 13 min (112 atoms, 7 steps) and 83 min (168 atoms, 13 steps) on 16 vCPUs.", "r²SCAN single point, 14 runs: from 14 s (56 atoms, 24 k-points) to 16 min (140 atoms, 36 k-points, cell with vacuum) on 16 vCPUs, summing to 51 min.", "r²SCAN single point, 4 runs (28 atoms): from 18 s (36 k-points) to 41 s (56 k-points) on 4 vCPUs, summing to 2.0 min.", "r²SCAN single point, 4 runs (cell with vacuum): from 5.7 min (140 atoms, 8 k-points) to 16 min (168 atoms, 45 k-points) on 32 vCPUs, summing to 49 min.", "r²SCAN single point with band energies (168 atoms, 4 k-points, bands at 12 k-points, cell with vacuum): 20 min on 16 vCPUs (AMD EPYC).", "r²SCAN single point with band energies, 2 runs (28 atoms, bands at 1 k-point): 15 s (18 k-points) and 20 s (48 k-points) on 4 vCPUs (Intel Xeon).", "HSE06 single point with band energies (28 atoms, 18 k-points, bands at 1 k-point): 50 s on 16 vCPUs (AMD EPYC).", "HSE06 single point (112 atoms, 4 k-points, cell with vacuum): 44 min on 32 vCPUs (AMD EPYC).", "Together these used 104 vCPU-hours.", "These runs were for 6 cuts of its faces together."]}}